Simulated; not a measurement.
{"molecule": "GeMe3(CH2tBu)", "what": "The cross section and rate for the ionisation of trimethyl(neopentyl)germane by electrons, with its polarisability, in the gas", "formula": "C8H20Ge", "ligands": {"Me": "methyl", "CH2tBu": "neopentyl"}, "about": "Each species is calculated as one molecule in vacuum, in its lowest form found. Molecules are chosen to fill series, and some have never been made.", "series": ["The ions of MMe3(CH2tBu), in the gas", "The ions of GeMe3X, in the gas"], "method": {"structure": "The lowest form found of the neutral, a singlet, from starts that the learned potential OrbMol-v2 proposed. It was relaxed in ωB97X-D3(BJ), in PySCF.", "cross_section": "The binary-encounter-Bethe (BEB) model of Kim and Rudd (Phys. Rev. A 50, 3954), a formula with no fitted constant, on the binding and kinetic energies of Hartree–Fock orbitals from PySCF 2.15.1. Those are in def2-TZVP. The level with the largest share (98%) of the orbital that ωB97X-D3(BJ)'s ion lacks is moved to ωB97M-V's vertical ionisation energy, as is any that lies above that, and the others keep Hartree–Fock's energies, which are often too deep. The rates depend strongly on those levels, so they're rougher than the peak. It's the total over all the ions that a collision gives, but leaves out excitation followed by autoionisation. Orbitals of like energies are listed together. Atoms beyond Ne have that basis uncontracted, and SBKJC core potentials, after Huo and Kim (Chem. Phys. Lett. 319, 576). Ionisation from those cores is left out.", "on_G₀W₀'s_levels": "The same sum, on ωB97X-D3(BJ)'s orbitals in that basis, with their binding energies from PySCF's G₀W₀ (density-fitted, by analytic continuation), and with no level moved. Each estimates a band of the photoelectron spectrum, without spin–orbit coupling, though beyond about 20 eV a real band often breaks up into satellites. Levels that DFT puts deeper than 40 eV only keep DFT's energies, and are marked so. A level's make-up is Löwdin's, in the free atoms' orbitals.", "dipole_and_polarisability": "ωB97M-V without its VV10 term, in PySCF, with all electrons in x2c-TZVPPall and diffuse functions. The polarisability is the electronic part alone, from the dipole in small static fields."}, "checks_against_measurements": ["On 13 measured peak cross sections of main-group molecules (etchants, CO2 and halides of Si, Ga, Ge and Sn), BEB on Hartree–Fock's levels is off by a mean of 1.54 Å² (20.6%), and it misses the limits that were set beforehand (20% in values, 50% in their differences, and 85% of those with the right sign). Its mean signed error is -9.8%, and its largest is 3.71 Å². Its differences between related molecules are 38% off, and 10 of the 11 that are clearly not zero have the right sign. On those 13, BEB on G₀W₀'s levels is off by 22.7%, and misses the limits too. On 7 more (alcohols, oxides of nitrogen and C2H2), which are too few to judge, the two are off by 12.5% and 20.6%, or 16.1% and 19.5% with a rough value for SiMe4.", "The rates, and the cross sections away from the peak, aren't checked.", "On 240 measured photoelectron bands up to 20 eV, of 50 small closed-shell molecules with no metal (matched in order), G₀W₀ is off by a mean of 0.24 eV (1.6%) and at most 1.0 eV, which passes the limit of 3% that was set beforehand. On 58 measured first bands of closed shells, many with heavy atoms, G₀W₀ is off by a mean of 0.15 eV (1.3%) and at most 0.5 eV, which passes the limit of 3% that was set beforehand. Radicals' aren't checked.", "On 16 measured polarisabilities (of hydrides, halides, three metallocenes and OsO4), ωB97M-V is off by a mean of 0.31 Å³ (3.6%), which passes the limit of 6% that was set beforehand, as do its trends. It had no case like this one, so this counts as unchecked."], "vertical_ionisation_energy_eV": {"ωB97M-V": 9.45, "PBE0-D3(BJ)": 9.18, "r²SCAN-D4": 9.0, "B2GP-PLYP-D3(BJ)": 9.41}, "Hartree–Fock_orbitals_[binding_eV,kinetic_eV,electrons]": [[10.5, 30.8, 2, "moved to the ionisation energy"], [11.0, 27.8, 4], [12.4, 34.1, 4], [12.9, 31.7, 2], [13.8, 28.3, 4], [14.5, 26.5, 8], [15.0, 24.6, 6], [15.3, 23.9, 2], [16.0, 24.6, 2], [16.6, 24.7, 4], [17.4, 20.9, 2], [19.9, 33.9, 2], [24.8, 33.6, 6], [25.2, 34.0, 4], [26.2, 27.7, 2], [29.9, 34.1, 2], [305.0, 435.9, 16]], "BEB_cross_section_Å²": {"10 eV": 0.0831, "12 eV": 0.633, "15 eV": 2.6, "20 eV": 8.45, "30 eV": 17.0, "50 eV": 24.0, "70 eV": 25.3, "100 eV": 24.5, "200 eV": 19.2, "500 eV": 11.1, "1000 eV": 6.7}, "its_peak": {"eV": 72, "Å²": 25.4}, "BEB_rate_coefficient_for_Maxwellian_electrons_m³_per_s": {"kT = 2 eV": {"value": 4.4e-16, "with_the_methods'_highest_and_lowest_ionisation_energies": [4.4e-16, 5e-16]}, "kT = 3 eV": {"value": 4.1e-15, "with_the_methods'_highest_and_lowest_ionisation_energies": [4.1e-15, 4.3e-15]}, "kT = 5 eV": {"value": 2.9e-14, "with_the_methods'_highest_and_lowest_ionisation_energies": [2.9e-14, 3e-14]}, "kT = 10 eV": {"value": 1.7e-13, "with_the_methods'_highest_and_lowest_ionisation_energies": [1.7e-13, 1.7e-13]}}, "on_G₀W₀'s_levels": {"G₀W₀_levels_[binding_eV,kinetic_eV,electrons,make-up]": [[9.8, 31.8, 2, "70% C 2p"], [10.3, 28.7, 4, "68% C 2p"], [11.5, 34.7, 4, "74% C 2p, 22% H 1s"], [12.0, 32.2, 2, "68% C 2p, 28% H 1s"], [12.9, 29.0, 4, "56% C 2p, 42% H 1s"], [13.6, 27.2, 8, "60% C 2p, 37% H 1s"], [14.0, 25.2, 4, "60% C 2p, 36% H 1s"], [14.3, 24.4, 4, "60% C 2p, 34% H 1s"], [14.9, 25.2, 2, "63% C 2p, 27% H 1s"], [15.4, 25.2, 4, "67% C 2p, 27% H 1s"], [16.0, 21.8, 2, "58% C 2p, 21% Ge 4s"], [17.8, 34.5, 2, "41% C 2p, 27% H 1s"], [21.7, 34.5, 6, "50% C 2s, 35% H 1s"], [22.2, 34.6, 4, "47% C 2s, 33% H 1s"], [22.8, 27.5, 2, "47% C 2s, 30% H 1s"], [25.6, 34.7, 2, "66% C 2s"], [279.1, 435.5, 16, "99% C 1s", "DFT's"]], "BEB_cross_section_Å²": {"10 eV": 0.0291, "12 eV": 0.851, "15 eV": 3.72, "20 eV": 10.5, "30 eV": 20.0, "50 eV": 27.3, "70 eV": 28.5, "100 eV": 27.3, "200 eV": 21.1, "500 eV": 12.2, "1000 eV": 7.3}, "its_peak": {"eV": 70, "Å²": 28.5}, "BEB_rate_coefficient_for_Maxwellian_electrons_m³_per_s": {"kT = 2 eV": 5.8e-16, "kT = 3 eV": 5.2e-15, "kT = 5 eV": 3.7e-14, "kT = 10 eV": 2e-13}, "agreement": "Its first level, at 9.78 eV, is 3% above ωB97M-V's vertical ionisation energy. Its peak is 12% above that on Hartree–Fock's levels, and its rate at kT = 3 eV is 29% above theirs."}, "in_ωB97M-V": {"dipole_moment_D": 0.12, "mean_polarisability_Å³": 19.5}, "atoms_in_ωB97X-D3(BJ)_Å": "Ge 0.000 0.000 0.000; C 0.078 0.236 1.941; H -0.078 -0.731 2.444; H 1.049 0.639 2.264; H -0.710 0.927 2.277; C 1.468 -1.170 -0.551; H 2.448 -0.764 -0.261; H 1.465 -1.331 -1.639; H 1.348 -2.149 -0.060; C -1.683 -0.901 -0.430; H -1.756 -1.864 0.100; H -2.543 -0.281 -0.135; H -1.756 -1.097 -1.511; C 0.820 3.990 -1.566; C 1.214 2.572 -1.120; C 2.020 2.665 0.184; C 2.084 1.937 -2.214; C -0.071 1.743 -0.909; H 0.223 4.497 -0.789; H 1.712 4.607 -1.765; H 0.216 3.958 -2.488; H 1.400 3.058 1.007; H 2.887 3.335 0.063; H 2.402 1.679 0.491; H 2.991 2.539 -2.391; H 1.532 1.873 -3.167; H 2.404 0.921 -1.940; H -0.787 2.333 -0.309; H -0.563 1.582 -1.884", "run_times": ["ωB97X-D3(BJ) relaxations of a neutral species, with its vibrations, and its single points in four functionals and with spin–orbit coupling, and its ions at that structure, its Hartree–Fock orbitals and its dipole in small fields, in PySCF (29 atoms): 1,146 s on 16 vCPUs (AMD EPYC).", "ωB97X-D3(BJ) single points of a neutral and its cation, with the neutral's Hartree–Fock orbitals and G0W0 levels, in PySCF (29 atoms): 181 s on 16 vCPUs (Intel Xeon)."]}